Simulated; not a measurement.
{"formula": "CsK2LiI4", "space_group": "Cmcm", "property": "orbital make-up of the electronic states", "method": {"name": "r²SCAN+rVV10, with Löwdin's projections of the states", "program": "our DFT code", "known_error": "In our tests on 61 crystals, our DFT code and VASP agreed within 0.05 eV on a centre and 1 point on a share nine times in ten, but another choice of orbitals often changes a share by 10 to 60% of itself, and typically moves a centre by 0.1 eV, or by 0.3 for an early metal's d and 0.7 for a metal's p."}, "notes": ["Our DFT code projects the states on free atoms' orbitals, made orthogonal by Löwdin's method, and our own script averages over energy, so counts and shares are approximate.", "A shell's centre is the mean energy of the middle 80% of its filled states, over all its element's atoms, and its marks are the means around their 10% and 90% points. Its count includes its share of the bonds, so a formally empty shell has one too.", "Energies are from the valence-band top, and states are counted down to −17 eV. A shell may have gaps between its marks, so its centre is a mean and needn't be a level. Weight in a distant band can pull a mark far out, and the centre too.", "The shares of the highest filled and the lowest empty state are means over any states that are degenerate with them. Those within 0.3 eV can differ, since a flatter band nearby can outweigh that state.", "The empty d shell of Cs isn't projected on, so the other atoms' shares take in part of that weight.", "These states are calculated without spin–orbit coupling, which would split Cs 5p and I 5p.", "The remaining notes are on the crystal's structure and ground state.", "The gap of a halide in r²SCAN+rVV10 is typically 25 to 35% too narrow, by our tests.", "With spin–orbit coupling a gap in r²SCAN+rVV10 is usually too narrow, so it needn't be nearer the real one than the gap without."], "caution": "Some of these results are doubtful; see the notes after them.", "values": {"filled_shells": {"Cs 5p": {"electrons_per_atom": 6.0, "centre_eV": -7.18, "lower_mark_eV": -7.3, "upper_mark_eV": -7.1}, "K 3p": {"electrons_per_atom": 6.0, "centre_eV": -12.27, "lower_mark_eV": -12.4, "upper_mark_eV": -12.1}, "I 5p": {"electrons_per_atom": 5.7, "centre_eV": -0.75, "lower_mark_eV": -1.5, "upper_mark_eV": -0.2}}, "shares_within_0.3_eV_of_the_valence_band_top_percent": {"I 5p": 98, "the rest": 2}, "shares_within_0.3_eV_of_the_conduction_band_bottom_percent": {"I 5p": 2, "the rest": 98}, "shares_of_the_highest_filled_state_percent": {"I 5p": 99, "the rest": 1}, "shares_of_the_lowest_empty_state_percent": {"the rest": 100}}, "structure": {"cell": {"a": 4.88, "b": 16.664, "c": 16.969}, "sites": [["Cs", "4c", 0, 0.1055, 0.25], ["K", "8f", 0, 0.3667, 0.0517], ["Li", "4c", 0, 0.8351, 0.25], ["I", "4a", 0, 0, 0], ["I", "4c", 0, 0.4242, 0.25], ["I", "8f", 0, 0.266, 0.6239]], "relaxed_in": "r²SCAN+rVV10", "starting_structure": "a calculated one from the Alexandria database"}, "ground_state": {"method": "r²SCAN+rVV10", "program": "our DFT code", "energy_above_hull_meV_per_atom": 14, "magnetic_order": "none"}, "notes_on_the_results": {"notes": ["The highest energy at which Cs 5p holds most of the states is −7.08 eV, and the next band begins 5.10 eV above that. The highest energy at which K 3p holds most of the states is −12.18 eV, and the next band begins 0.90 eV above that.", "The rest of the states lies in shells that aren't named, such as most elements' outer s, or in no orbital, as between the atoms. At the conduction-band bottom it is so large that the named shells are a poor description. Most metals' empty p shells aren't projected on, so their neighbours' counts and shares take in part of that weight."]}, "run_times": {"this_property": ["Our DFT code, r²SCAN+rVV10 single point with density of states (16 atoms, 108 k-points, 576-point k-mesh for the density of states): 2.1 min on 16 vCPUs (Intel Xeon)."]}}